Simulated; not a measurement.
{"formula": "NiRuIrPt", "space_group": "P4mm", "property": "plasma frequency and Fermi velocity", "method": {"name": "r²SCAN", "program": "The DFT code and BoltzTraP2 26.3.1", "known_error": "In our tests on 28 metals, its plasma frequencies missed the measured ones by 13% in the median and were mostly too high, most of all in the magnets Fe and FeSn, at 1.7 and 2.6 times the measured."}, "notes": ["BoltzTraP2 interpolated the bands from 845 irreducible k-points. The sums over the Fermi surface are at 300 K, without spin–orbit coupling. The plasma frequency is Drude's, unscreened. All electrons are taken to have one mean free path λ, which isn't calculated. Correlations that make electrons heavier are left out.", "These are the figures of the magnetic order that is given, and can change much with that order.", "The remaining notes are on the crystal's structure and ground state.", "r²SCAN can give a metal moments that are too large, or that the real one lacks, and can choose the wrong order."], "caution": "The crystal's structure or ground state is in some doubt; see the notes after the results.", "values": {"plasma_frequency_eV": 6.3, "rms_fermi_velocity_1e5_m_per_s": 4.78, "resistivity_times_mean_free_path_1e-16_ohm_m2": 6.23, "lowest_plasma_frequency_eV": 5.16, "highest_plasma_frequency_eV": 6.8, "resistivity_times_mean_free_path_along_best_axis_1e-16_ohm_m2": 5.19, "resistivity_times_mean_free_path_along_worst_axis_1e-16_ohm_m2": 10.3, "spin_polarisation_of_current_percent": -4}, "structure": {"cell": {"a": 2.695, "c": 7.404}, "sites": [["Ni", "1a", 0, 0, 0], ["Ru", "1a", 0, 0, 0.4848], ["Ir", "1b", 0.5, 0.5, 0.2406], ["Pt", "1b", 0.5, 0.5, 0.7521]], "relaxed_in": "r²SCAN", "starting_structure": "a calculated one from the Alexandria database"}, "ground_state": {"method": "r²SCAN", "program": "dft", "energy_above_hull_meV_per_atom": 54, "magnetic_order": "ferromagnetic", "kind_of_order_is_decided_in_this_method": false}, "notes_on_the_results": {"notes": ["The plasma frequency is 6.80 eV in the ab plane and 5.16 along c, with a root mean square of 6.30.", "The resistivity times λ is 5.19 × 10⁻¹⁶ Ω m² in the ab plane and 10.3 along c, with a harmonic mean of 6.23.", "The mean plasma frequency is 4.37 eV for the majority spin and 4.54 eV for the minority spin, which add in squares. In these sums the two spins have 0.31 and 0.58 states per eV and atom, with root-mean-square velocities of 5.62 and 4.26 × 10⁵ m/s. With one relaxation time, the current's spin polarisation is 4%, in favour of the minority spin.", "The remaining notes are on the crystal's structure and ground state.", "The magnetic order is undecided, since the lowest states are too close to rank with confidence."]}, "run_times": {"this_property": ["r²SCAN single point with band energies, 5 runs (4 atoms, 3,888 k-points, spin-polarised): from 16 s (bands at 140 k-points) to 25 s (bands at 320 k-points) on 16 vCPUs (AMD EPYC), summing to 1.9 min.", "BoltzTraP2, band interpolation and Boltzmann transport, 3 runs (4 atoms, 17 bands): from 18 s (140 irreducible k-points) to 32 s (845 irreducible k-points) on 4 vCPUs (AMD EPYC), summing to 68 s.", "Together these used 35 vCPU-minutes."]}}